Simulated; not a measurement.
{"material": "GaN/In₀.₁₂₅Ga₀.₈₇₅N on ZnO(10−10)", "family": "junctions of wurtzite nitrides and oxides", "design": {"substrate": "ZnO", "face": "10-10", "first": "GaN", "second": "In0.125Ga0.875N"}, "junction": "GaN/In₀.₁₂₅Ga₀.₈₇₅N on ZnO(10−10)", "substrate": "ZnO", "face": "10-10", "method": "VASP. Each layer is strained to the substrate's lattice and relaxed in r²SCAN+rVV10. Its band edges are HSE06's, plus the shift that spin–orbit coupling gives the valence edge in r²SCAN. A superlattice of the two, relaxed in r²SCAN, lines them up. An alloy's conduction edge is the centre of its lowest unfolded valley.", "check_against_measurements": {"summary": "Against ten measured wurtzite junctions, all with GaN or ZnO as one side, changes in the barrier for holes were worse than predicting none. That comes from ScAlN on GaN, which missed a second-hand value (Jin et al., 2020, as quoted by Lonergan et al., 2026) by 0.79 eV. Our DFT code gives the same barrier within 0.01, and the cause is unchecked. Scandium was left out of these rules after that was seen. The other nine missed by 0.07 on average, where their measured barriers average only 0.11 and none is over 0.25, so they miss the bar too. Of four barriers for electrons, two came out at about half the measured value, and one at over twice it. Larger barriers are unchecked, and the gaps weren't scored.", "properties": {"barrier for electrons": {"bar": "missed, with only four measured junctions against the six needed, which were 0.18 eV off on barriers that average 0.33", "least_change_taken_as_resolved": "0.35 eV"}, "barrier for holes": {"bar": "missed, with an error in a change of 0.25 eV, or 0.09 without one junction with scandium, where predicting no change has 0.17 and the bar is half of that", "least_change_taken_as_resolved": "0.35 eV"}}, "failed": {"barrier for holes, counting one junction with scandium, which was then left out of the family": "an error in a change of 0.25 eV, against a bar of 0.09 and 0.17 for predicting no change"}}, "limits": "The atoms are at rest and the interfaces abrupt. Each layer is taken as coherent and uniform, whether or not it could be grown so. This method's gaps are mostly too small, by up to about 0.3 eV in cubic III–V compounds, 0.5 in cubic II–VI ones and 0.9 in ZnO, so it can close a narrow gap that is really open. An alloy's small cell can split its top valence bands without any strain, which lifts its valence edge. The small cell also mixes the valleys, so the conduction edge can lie 0.3 eV above the cell's lowest level, and is then uncertain by about 0.1.", "definition": "A barrier is the step in energy that a carrier meets in passing from the first layer into the second, as the mean of the superlattice's two interfaces. For electrons it is the second layer's conduction edge less the first's, and for holes the first layer's valence edge less the second's.", "barriers_eV": {"HSE06": {"electrons": -0.275, "holes": -0.03}, "HSE06 with spin–orbit coupling": {"electrons": -0.275, "holes": -0.026}}, "alignment_as_calculated": "of type I, with both carriers in the second layer, though its smaller barrier is near enough to zero for the method's error to change the type", "first_layer": {"material": "GaN", "cell": "four atoms", "unstrained_a_by_Vegards_law_A": 3.182, "mean_strain_in_plane_percent": 1.04, "strain_along_growth_axis_percent": -0.72, "mean_tensile_stress_in_plane_GPa": 4.0, "mean_bond_lengths_A": {"Ga–N": 1.956}, "band_gap_eV": {"HSE06": 3.047, "HSE06 with spin–orbit coupling": 3.047}, "HSE06_valleys_above_conduction_edge_eV": {"Γ": [0.0], "U": [2.27, 2.16, 2.27], "M": [3.37, 2.97, 3.37], "K": [3.2]}, "r2SCAN_splitting_of_top_two_valence_bands_eV": 0.112, "structure_before_relaxing": {"cell_A": [[5.214, 0.0, 0.0], [0.0, 3.228, 0.0], [0.0, -1.614, 2.739]], "symbols": ["Ga", "N", "Ga", "N"], "positions_A": [[1.304, 0.0, 1.826], [3.259, 0.0, 1.826], [3.91, 1.614, 0.913], [0.652, 1.614, 0.913]]}, "structure_after_relaxing": {"cell_A": [[5.214, 0.0, 0.0], [0.0, 3.228, 0.0], [0.0, -1.614, 2.736]], "symbols": ["Ga", "N", "Ga", "N"], "positions_A": [[1.3, 0.0, 1.821], [3.262, 0.0, 1.812], [3.907, 1.614, 0.915], [0.655, 1.614, 0.924]]}}, "second_layer": {"material": "In0.125Ga0.875N", "cell": "one special quasirandom structure of 32 atoms", "unstrained_a_by_Vegards_law_A": 3.227, "mean_strain_in_plane_percent": -0.31, "strain_along_growth_axis_percent": 0.2, "mean_tensile_stress_in_plane_GPa": -1.4, "mean_bond_lengths_A": {"Ga–N": 1.954, "In–N": 2.099}, "band_gap_eV": {"HSE06": 2.742, "HSE06 with spin–orbit coupling": 2.746}, "HSE06_valleys_above_conduction_edge_eV": {"Γ": [0.0], "U": [2.44, 2.42, 2.44], "M": [3.34, 3.36, 3.34], "K": [3.5]}, "r2SCAN_splitting_of_top_two_valence_bands_by_strain_and_the_cells_low_symmetry_eV": 0.013, "structure_before_relaxing": {"cell_A": [[10.428, 0.0, 0.0], [0.0, 6.456, 0.0], [0.0, -3.228, 5.6]], "symbols": ["In", "N", "Ga", "N", "Ga", "N", "In", "N", "Ga", "N", "Ga", "N", "Ga", "N", "Ga", "N", "Ga", "N", "Ga", "N", "Ga", "N", "Ga", "N", "Ga", "N", "Ga", "N", "Ga", "N", "Ga", "N"], "positions_A": [[1.304, 0.0, 1.867], [3.259, 0.0, 1.867], [3.91, 1.614, 0.933], [0.652, 1.614, 0.933], [1.304, -1.614, 4.666], [3.259, -1.614, 4.666], [3.91, 0.0, 3.733], [0.652, 0.0, 3.733], [1.304, 3.228, 1.867], [3.259, 3.228, 1.867], [3.91, 4.842, 0.933], [0.652, 4.842, 0.933], [1.304, 1.614, 4.666], [3.259, 1.614, 4.666], [3.91, 3.228, 3.733], [0.652, 3.228, 3.733], [6.518, 0.0, 1.867], [8.473, 0.0, 1.867], [9.124, 1.614, 0.933], [5.866, 1.614, 0.933], [6.518, -1.614, 4.666], [8.473, -1.614, 4.666], [9.124, 0.0, 3.733], [5.866, 0.0, 3.733], [6.518, 3.228, 1.867], [8.473, 3.228, 1.867], [9.124, 4.842, 0.933], [5.866, 4.842, 0.933], [6.518, 1.614, 4.666], [8.473, 1.614, 4.666], [9.124, 3.228, 3.733], [5.866, 3.228, 3.733]]}, "structure_after_relaxing": {"cell_A": [[10.428, 0.0, 0.0], [0.0, 6.456, 0.0], [0.0, -3.228, 5.6]], "symbols": ["In", "N", "Ga", "N", "Ga", "N", "In", "N", "Ga", "N", "Ga", "N", "Ga", "N", "Ga", "N", "Ga", "N", "Ga", "N", "Ga", "N", "Ga", "N", "Ga", "N", "Ga", "N", "Ga", "N", "Ga", "N"], "positions_A": [[1.269, -0.0, 1.854], [3.377, -0.0, 1.762], [3.936, 1.619, 0.921], [0.585, 1.722, 0.884], [1.251, -1.621, 4.682], [3.198, -1.709, 4.731], [3.948, 0.0, 3.766], [0.604, 0.0, 3.846], [1.292, 3.228, 1.856], [3.273, 3.228, 1.866], [3.936, 4.837, 0.921], [0.585, 4.734, 0.884], [1.251, 1.621, 4.682], [3.198, 1.709, 4.731], [3.881, 3.228, 3.748], [0.649, 3.228, 3.72], [6.551, -0.0, 1.844], [8.514, 0.0, 1.857], [9.086, 1.638, 0.926], [5.898, 1.62, 0.921], [6.551, -1.635, 4.667], [8.49, -1.633, 4.665], [9.082, -0.0, 3.751], [6.063, -0.0, 3.732], [6.502, 3.228, 1.872], [8.449, 3.228, 1.879], [9.086, 4.819, 0.926], [5.898, 4.836, 0.921], [6.551, 1.635, 4.667], [8.49, 1.633, 4.665], [9.122, 3.228, 3.723], [5.854, 3.228, 3.734]]}}, "superlattice_before_relaxing": {"cell_A": [[10.428, 0.0, 0.0], [0.0, 6.456, 0.0], [0.0, 0.0, 22.144]], "symbols": ["Ga", "N", "Ga", "N", "Ga", "N", "Ga", "N", "Ga", "N", "Ga", "N", "Ga", "N", "Ga", "N", "Ga", "N", "Ga", "N", "Ga", "N", "Ga", "N", "Ga", "N", "Ga", "N", "Ga", "N", "Ga", "N", "Ga", "N", "Ga", "N", "Ga", "N", "Ga", "N", "Ga", "N", "Ga", "N", "Ga", "N", "Ga", "N", "Ga", "N", "Ga", "N", "Ga", "N", "Ga", "N", "Ga", "N", "Ga", "N", "Ga", "N", "Ga", "N", "In", "N", "Ga", "N", "Ga", "N", "In", "N", "Ga", "N", "Ga", "N", "Ga", "N", "Ga", "N", "Ga", "N", "Ga", "N", "Ga", "N", "Ga", "N", "Ga", "N", "Ga", "N", "Ga", "N", "Ga", "N", "In", "N", "Ga", "N", "Ga", "N", "In", "N", "Ga", "N", "Ga", "N", "Ga", "N", "Ga", "N", "Ga", "N", "Ga", "N", "Ga", "N", "Ga", "N", "Ga", "N", "Ga", "N", "Ga", "N", "Ga", "N"], "positions_A": [[1.3, 0.0, 1.821], [3.262, 0.0, 1.812], [3.907, 1.614, 0.915], [0.655, 1.614, 0.924], [1.3, 4.842, 4.556], [3.262, 4.842, 4.548], [3.907, -0.0, 3.651], [0.655, 0.0, 3.66], [1.3, 3.228, 7.292], [3.262, 3.228, 7.284], [3.907, 4.842, 6.387], [0.655, 4.842, 6.396], [1.3, 1.614, 10.028], [3.262, 1.614, 10.02], [3.907, 3.228, 9.123], [0.655, 3.228, 9.132], [1.3, 3.228, 1.821], [3.262, 3.228, 1.812], [3.907, 4.842, 0.915], [0.655, 4.842, 0.924], [1.3, 1.614, 4.556], [3.262, 1.614, 4.548], [3.907, 3.228, 3.651], [0.655, 3.228, 3.66], [1.3, -0.0, 7.292], [3.262, 0.0, 7.284], [3.907, 1.614, 6.387], [0.655, 1.614, 6.396], [1.3, 4.842, 10.028], [3.262, 4.842, 10.02], [3.907, -0.0, 9.123], [0.655, -0.0, 9.132], [6.514, 0.0, 1.821], [8.476, 0.0, 1.812], [9.121, 1.614, 0.915], [5.869, 1.614, 0.924], [6.514, 4.842, 4.556], [8.476, 4.842, 4.548], [9.121, -0.0, 3.651], [5.869, 0.0, 3.66], [6.514, 3.228, 7.292], [8.476, 3.228, 7.284], [9.121, 4.842, 6.387], [5.869, 4.842, 6.396], [6.514, 1.614, 10.028], [8.476, 1.614, 10.02], [9.121, 3.228, 9.123], [5.869, 3.228, 9.132], [6.514, 3.228, 1.821], [8.476, 3.228, 1.812], [9.121, 4.842, 0.915], [5.869, 4.842, 0.924], [6.514, 1.614, 4.556], [8.476, 1.614, 4.548], [9.121, 3.228, 3.651], [5.869, 3.228, 3.66], [6.514, -0.0, 7.292], [8.476, 0.0, 7.284], [9.121, 1.614, 6.387], [5.869, 1.614, 6.396], [6.514, 4.842, 10.028], [8.476, 4.842, 10.02], [9.121, -0.0, 9.123], [5.869, -0.0, 9.132], [1.269, 6.456, 12.798], [3.377, -0.0, 12.706], [3.936, 1.619, 11.865], [0.585, 1.722, 11.828], [1.251, 4.835, 15.626], [3.198, 4.747, 15.675], [3.948, 0.0, 14.71], [0.604, 0.0, 14.79], [1.292, 3.228, 12.8], [3.273, 3.228, 12.809], [3.936, 4.837, 11.865], [0.585, 4.734, 11.828], [1.251, 1.621, 15.626], [3.198, 1.709, 15.675], [3.881, 3.228, 14.691], [0.649, 3.228, 14.664], [6.551, -0.0, 12.787], [8.514, 0.0, 12.8], [9.086, 1.638, 11.87], [5.898, 1.62, 11.864], [6.551, 4.821, 15.61], [8.49, 4.823, 15.608], [9.082, -0.0, 14.695], [6.063, 6.456, 14.675], [6.502, 3.228, 12.816], [8.449, 3.228, 12.822], [9.086, 4.819, 11.87], [5.898, 4.836, 11.864], [6.551, 1.635, 15.61], [8.49, 1.633, 15.608], [9.122, 3.228, 14.667], [5.854, 3.228, 14.678], [1.269, 3.228, 18.398], [3.377, 3.228, 18.306], [3.936, 4.847, 17.465], [0.585, 4.95, 17.428], [1.251, 1.607, 21.226], [3.198, 1.519, 21.275], [3.948, 3.228, 20.31], [0.604, 3.228, 20.39], [1.292, -0.0, 18.4], [3.273, 6.456, 18.41], [3.936, 1.609, 17.465], [0.585, 1.506, 17.428], [1.251, 4.849, 21.226], [3.198, 4.937, 21.275], [3.881, -0.0, 20.292], [0.649, 0.0, 20.264], [6.551, 3.228, 18.388], [8.514, 3.228, 18.401], [9.086, 4.866, 17.47], [5.898, 4.848, 17.465], [6.551, 1.593, 21.211], [8.49, 1.595, 21.209], [9.082, 3.228, 20.295], [6.063, 3.228, 20.276], [6.502, 6.456, 18.416], [8.449, 0.0, 18.422], [9.086, 1.591, 17.47], [5.898, 1.608, 17.465], [6.551, 4.863, 21.211], [8.49, 4.861, 21.209], [9.122, -0.0, 20.267], [5.854, 6.456, 20.278]]}, "superlattice_after_relaxing": {"cell_A": [[10.428, 0.0, 0.0], [0.0, 6.456, 0.0], [0.0, 0.0, 22.144]], "symbols": ["Ga", "N", "Ga", "N", "Ga", "N", "Ga", "N", "Ga", "N", "Ga", "N", "Ga", "N", "Ga", "N", "Ga", "N", "Ga", "N", "Ga", "N", "Ga", "N", "Ga", "N", "Ga", "N", "Ga", "N", "Ga", "N", "Ga", "N", "Ga", "N", "Ga", "N", "Ga", "N", "Ga", "N", "Ga", "N", "Ga", "N", "Ga", "N", "Ga", "N", "Ga", "N", "Ga", "N", "Ga", "N", "Ga", "N", "Ga", "N", "Ga", "N", "Ga", "N", "In", "N", "Ga", "N", "Ga", "N", "In", "N", "Ga", "N", "Ga", "N", "Ga", "N", "Ga", "N", "Ga", "N", "Ga", "N", "Ga", "N", "Ga", "N", "Ga", "N", "Ga", "N", "Ga", "N", "Ga", "N", "In", "N", "Ga", "N", "Ga", "N", "In", "N", "Ga", "N", "Ga", "N", "Ga", "N", "Ga", "N", "Ga", "N", "Ga", "N", "Ga", "N", "Ga", "N", "Ga", "N", "Ga", "N", "Ga", "N", "Ga", "N"], "positions_A": [[1.298, -0.0, 1.847], [3.256, 0.0, 1.858], [3.896, 1.588, 0.931], [0.642, 1.598, 0.945], [1.294, 4.842, 4.556], [3.257, 4.838, 4.554], [3.906, 0.0, 3.676], [0.644, -0.0, 3.673], [1.297, 3.228, 7.268], [3.259, 3.228, 7.274], [3.904, 4.843, 6.39], [0.65, 4.847, 6.391], [1.295, 1.643, 10.007], [3.262, 1.631, 10.018], [3.907, 3.228, 9.106], [0.647, 3.228, 9.085], [1.293, 3.228, 1.813], [3.259, 3.228, 1.801], [3.896, 4.868, 0.931], [0.642, 4.858, 0.945], [1.294, 1.614, 4.556], [3.257, 1.619, 4.554], [3.901, 3.228, 3.646], [0.651, 3.228, 3.654], [1.295, -0.0, 7.296], [3.259, 0.0, 7.292], [3.904, 1.613, 6.39], [0.65, 1.609, 6.391], [1.295, 4.813, 10.007], [3.262, 4.825, 10.018], [3.899, 0.0, 9.136], [0.658, -0.0, 9.143], [6.505, -0.0, 1.805], [8.464, 0.0, 1.806], [9.115, 1.607, 0.904], [5.864, 1.61, 0.886], [6.511, 4.84, 4.552], [8.472, 4.84, 4.545], [9.113, 0.0, 3.648], [5.867, -0.0, 3.652], [6.512, 3.228, 7.295], [8.471, 3.228, 7.285], [9.117, 4.843, 6.388], [5.868, 4.844, 6.395], [6.514, 1.618, 10.045], [8.469, 1.618, 10.035], [9.118, 3.228, 9.124], [5.868, 3.228, 9.137], [6.505, 3.228, 1.794], [8.468, 3.228, 1.792], [9.115, 4.849, 0.904], [5.864, 4.845, 0.886], [6.511, 1.616, 4.552], [8.472, 1.616, 4.545], [9.115, 3.228, 3.639], [5.865, 3.228, 3.642], [6.512, -0.0, 7.304], [8.476, 0.0, 7.297], [9.117, 1.613, 6.388], [5.868, 1.612, 6.396], [6.514, 4.838, 10.045], [8.469, 4.838, 10.035], [9.12, 0.0, 9.142], [5.863, -0.0, 9.149], [1.261, 6.456, 12.772], [3.372, -0.0, 12.643], [3.945, 1.645, 11.845], [0.598, 1.739, 11.807], [1.26, 4.835, 15.629], [3.207, 4.754, 15.667], [3.938, -0.0, 14.667], [0.618, -0.0, 14.781], [1.299, 3.228, 12.807], [3.276, 3.228, 12.818], [3.945, 4.811, 11.845], [0.598, 4.717, 11.807], [1.26, 1.621, 15.629], [3.207, 1.702, 15.667], [3.888, 3.228, 14.694], [0.653, 3.228, 14.67], [6.561, -0.0, 12.803], [8.528, 0.0, 12.808], [9.093, 1.645, 11.883], [5.903, 1.623, 11.901], [6.551, 4.824, 15.615], [8.492, 4.826, 15.612], [9.092, 0.0, 14.7], [6.057, 6.456, 14.682], [6.511, 3.228, 12.842], [8.457, 3.228, 12.843], [9.093, 4.811, 11.883], [5.903, 4.833, 11.901], [6.551, 1.632, 15.615], [8.492, 1.63, 15.612], [9.127, 3.228, 14.68], [5.859, 3.228, 14.694], [1.268, 3.228, 18.436], [3.377, 3.228, 18.316], [3.937, 4.845, 17.462], [0.593, 4.942, 17.435], [1.259, 1.578, 21.251], [3.202, 1.503, 21.274], [3.947, 3.228, 20.328], [0.612, 3.228, 20.451], [1.299, 0.0, 18.397], [3.277, 6.456, 18.401], [3.937, 1.611, 17.462], [0.593, 1.514, 17.435], [1.259, 4.878, 21.251], [3.202, 4.953, 21.274], [3.89, 0.0, 20.277], [0.648, -0.0, 20.254], [6.555, 3.228, 18.387], [8.522, 3.228, 18.402], [9.092, 4.864, 17.47], [5.9, 4.845, 17.465], [6.552, 1.588, 21.192], [8.497, 1.591, 21.194], [9.087, 3.228, 20.297], [6.064, 3.228, 20.27], [6.505, 6.456, 18.404], [8.451, 0.0, 18.41], [9.092, 1.592, 17.47], [5.9, 1.611, 17.465], [6.552, 4.868, 21.192], [8.497, 4.866, 21.194], [9.124, 0.0, 20.248], [5.861, 6.456, 20.259]]}, "run_times": ["r²SCAN+rVV10 relaxation of a strained layer in VASP, 2 runs (4 to 32 atoms): 100 to 1,745 s each on 16 vCPUs (AMD EPYC).", "r²SCAN and HSE06 levels of a strained layer in VASP, 2 runs (4 to 32 atoms): 238 to 5,149 s each on 16 vCPUs (AMD EPYC).", "r²SCAN levels of a strained layer, without and with spin–orbit coupling, in VASP, 2 runs (4 to 32 atoms): 80 to 954 s each on 16 vCPUs (AMD EPYC).", "r²SCAN relaxation of the superlattice in VASP (128 atoms): 1,040 s on 60 vCPUs (AMD EPYC)."]}